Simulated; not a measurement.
{"formula": "KMn(SeO4)2", "space_group": "P-1", "property": "electronic permittivity and Born charges", "method": {"name": "HSE06 perturbation theory, with the ions held, on the structure from r²SCAN, in its magnetic order", "program": "dft", "known_error": "In our tests of HSE06 on 15 magnetic insulators, beside four in which it gave no value or didn't finish, the electronic permittivity was typically 6% from the measured one, and no crystal's mean error was much over 10%, except in two compounds of Eu, whose values were 20 and 51% too high."}, "notes": ["The indices and the reflectance, at normal incidence, hold well below the gap and above the vibrations, and the polarisability is by Clausius and Mossotti's relation. A single permittivity is a mean over directions, and the single index and the reflectance follow from the mean electronic permittivity. The principal indices are listed lowest first, and the birefringence is their spread.", "Tensors have x along a and y in the plane of a and b, and a Born tensor is that of the atom at its site's listed position, with a row for each direction of the field. An element's sites are numbered in the structure's order.", "The structure's stability wasn't tested in HSE06.", "The remaining notes are on the crystal's structure and ground state.", "r²SCAN can choose the wrong magnetic order, or give one to a crystal that really has none."], "caution": "Some of these results are doubtful; see the notes after them.", "structure": {"cell": {"a": 4.838, "b": 5.012, "c": 7.95, "alpha": 83.02, "beta": 85.35, "gamma": 68.09}, "sites": [["K", "1a", 0, 0, 0], ["Mn", "1b", 0, 0, 0.5], ["Se", "2i", 0.3846, 0.3709, 0.2958], ["O", "2i", 0.2372, 0.2331, 0.4646], ["O", "2i", 0.2435, 0.7758, 0.6859], ["O", "2i", 0.2788, 0.7183, 0.311], ["O", "2i", 0.3149, 0.3054, 0.1135]], "relaxed_in": "r²SCAN", "starting_structure": "a calculated one from the Materials Project"}, "values": {"electronic_permittivity": 2.93, "refractive_index": 1.71, "principal_refractive_indices": [1.629, 1.729, 1.773], "birefringence": 0.144, "reflectance_below_the_gap": 0.069, "electronic_polarisability_Å3_per_formula_unit": 16.6, "electronic_permittivity_tensor": [[3.12, -0.03, 0.06], [-0.03, 2.96, -0.12], [0.06, -0.12, 2.71]], "born_charges_e": [{"site": "K", "mean": 1.28, "tensor": [[1.14, -0.01, -0.01], [-0.04, 1.17, -0.1], [0.13, 0.13, 1.54]]}, {"site": "Mn", "mean": 3.59, "tensor": [[4.32, 0.09, 1.06], [0.01, 3.92, 0.06], [-0.45, -0.66, 2.53]]}, {"site": "Se", "mean": 3.74, "tensor": [[4.2, -0.24, -0.71], [-0.15, 3.8, -0.42], [0.44, -0.09, 3.22]]}, {"site": "O1", "mean": -1.67, "tensor": [[-2.32, -0.86, 1.01], [-0.8, -1.44, 0.49], [0.63, 0.41, -1.25]]}, {"site": "O2", "mean": -1.74, "tensor": [[-2.46, 0.99, -0.79], [0.92, -1.45, 0.42], [-0.61, 0.39, -1.31]]}, {"site": "O3", "mean": -1.49, "tensor": [[-1.01, 0.14, 0.09], [0.13, -2.37, -0.41], [-0.01, -0.25, -1.1]]}, {"site": "O4", "mean": -1.27, "tensor": [[-1.14, -0.07, -0.13], [-0.07, -1.08, -0.06], [-0.3, -0.2, -1.59]]}]}, "ground_state": {"method": "r²SCAN", "program": "dft", "energy_above_hull_meV_per_atom": 33, "magnetic_order": "antiferromagnetic"}, "notes_on_the_results": {"notes": ["Where the gap without exact exchange is narrow or closed, as it is here, HSE06's electronic permittivity can be far off.", "The remaining notes are on the crystal's structure and ground state.", "Without a U, the gap in r²SCAN of a compound with moments on an open d shell can be several times too narrow."]}, "run_times": {"this_property": ["HSE06 single point (24 atoms, 24 k-points, spin-polarised): 1.9 min on 16 vCPUs (Intel Xeon).", "HSE06 DFPT permittivity and Born charges with their ground state (24 atoms, 24 k-points, further k-points of its own for the field's response, spin-polarised): 17 min on 32 vCPUs (Intel Xeon).", "Together these used 9.4 vCPU-hours."]}}